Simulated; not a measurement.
{"material": "amorphous Nb₀.₈Sr₀.₂O₁.₆N₀.₄ on GaN", "family": "amorphous insulators on GaN and silicon carbide", "design": {"channel": "GaN", "host": "Nb", "guest": "Sr", "share": 0.2, "nitrogen": 0.2}, "what": "one cell of amorphous Nb₀.₈Sr₀.₂O₁.₆N₀.₄", "formula": "Nb28Sr7N14O56", "method": "Quenched from the melt with the learned potential PET-MAD, which also gave the vibrations, and relaxed with its cell in r²SCAN (our DFT code). The gap with vibrations is from one snapshot, so its difference from the gap at rest is noisy. A gap is at Γ. It passes over one filled level for every 20 anions, and up to as many empty ones that are spread over fewer than ten atoms. The optical permittivity is from r²SCAN in VASP.", "check_against_measurements": {"summary": "Barriers for holes were compared with 18 photoemission values from three groups, mostly of simple oxides on GaN. A change of insulator within one group's values was 0.63 eV off, against 1.03 eV for predicting no change, but among the metal oxides alone it was hardly better than predicting no change. Barriers for electrons failed the same check (1.6 eV off, no better than no change), and oxynitrides, the interface's own dipole and the other properties are unchecked.", "properties": {"barrier for holes": {"bar": "missed, with an error in a change of 0.63 eV, where 0.5 was allowed and predicting no change gives 1.03", "least_change_taken_as_resolved": "0.65 eV"}}, "failed": {"barrier for electrons": "an error in a change of 1.63 eV, against a bar of 0.50 and 1.60 for predicting no change"}}, "known_limit": "Against 12 measured cases on GaN and SiC, ten of this method's conduction edges were within about 0.8 eV, as often high as low. MgO's was about 3 eV too low, and that of an oxide of Al and Ti 1.5 eV too high. So a change in the barrier for electrons between insulators was no better than predicting none.", "caveats": ["By our own rule, a cell is partly crystallised if its cations' strongest Bragg peak is over half a perfect crystal's. Glassy ones have 0.15 to 0.4 of it, and some lie between.", "The hybrid's gaps of these glasses can miss those of real films by about 2 eV either way. Silica's is 9.9 eV against a measured 8.9 (Afanas'ev and Stesmans, 2000), and MgO's barriers on GaN are 2.3 eV for holes and 0.1 for electrons, against a measured 1.2 and 2.8 (Supardan and colleagues, 2019)."], "quench_ps": 14.1, "partly_crystallised": false, "gap_ev": {"r2scan": 2.923, "hse06": 3.74, "dielectric_dependent_pbe0": 4.074, "dielectric_dependent_pbe0_with_vibrations": 3.851}, "cations": {"Nb": {"anions_around": 5.357, "median_bond_angstrom": 1.985}, "Sr": {"anions_around": 6.714, "median_bond_angstrom": 2.596}}, "largest_force_left_ev_angstrom": 0.033, "structure_from_learned_potential": {"lattice_angstrom": [[11.908, 0.0, 0.0], [0.0, 11.908, 0.0], [0.0, 0.0, 11.908]], "sites_fractional": [["Nb", 0.4232, 0.4738, 0.9202], ["N", 0.1578, 0.3649, 0.9687], ["Nb", 0.1785, 0.6905, 0.9353], ["Sr", 0.6708, 0.5816, 0.0872], ["Nb", 0.0277, 0.4886, 0.6074], ["O", 0.9256, 0.6448, 0.4517], ["O", 0.7217, 0.9669, 0.3172], ["Nb", 0.1884, 0.1904, 0.9755], ["Sr", 0.6523, 0.1531, 0.2695], ["O", 0.6334, 0.0113, 0.8445], ["Nb", 0.955, 0.3218, 0.2646], ["O", 0.7239, 0.2921, 0.9725], ["N", 0.924, 0.3455, 0.8773], ["O", 0.4704, 0.2277, 0.1997], ["O", 0.2738, 0.2072, 0.8334], ["O", 0.0371, 0.1525, 0.977], ["O", 0.1604, 0.4398, 0.4806], ["Nb", 0.6423, 0.1593, 0.9323], ["N", 0.1613, 0.6609, 0.3661], ["N", 0.6183, 0.7253, 0.8143], ["O", 0.0391, 0.8629, 0.3754], ["Nb", 0.5506, 0.4597, 0.519], ["O", 0.7987, 0.2594, 0.3631], ["Nb", 0.3929, 0.2426, 0.7404], ["Nb", 0.7653, 0.6618, 0.4124], ["O", 0.8337, 0.8509, 0.4433], ["Sr", 0.167, 0.7905, 0.1923], ["O", 0.4187, 0.7731, 0.6692], ["O", 0.7074, 0.1918, 0.7544], ["O", 0.8787, 0.4503, 0.3056], ["O", 0.8888, 0.2518, 0.1391], ["N", 0.6122, 0.7923, 0.0541], ["O", 0.8517, 0.6554, 0.0411], ["O", 0.3295, 0.9735, 0.4887], ["Nb", 0.8857, 0.2263, 0.98], ["N", 0.6397, 0.8981, 0.6502], ["O", 0.5086, 0.1292, 0.4239], ["Nb", 0.1859, 0.3583, 0.3555], ["Nb", 0.6352, 0.8516, 0.9073], ["O", 0.3302, 0.5969, 0.8901], ["O", 0.6955, 0.37, 0.5732], ["O", 0.5732, 0.5007, 0.9196], ["Nb", 0.0582, 0.4247, 0.8572], ["Nb", 0.6522, 0.8515, 0.1968], ["O", 0.1022, 0.6278, 0.5988], ["Nb", 0.687, 0.9108, 0.4906], ["O", 0.147, 0.842, 0.5693], ["N", 0.6883, 0.5206, 0.4243], ["Nb", 0.7924, 0.387, 0.4487], ["O", 0.7981, 0.9051, 0.1384], ["O", 0.2863, 0.9425, 0.2732], ["O", 0.0531, 0.25, 0.3718], ["O", 0.5094, 0.9237, 0.2335], ["Sr", 0.7345, 0.4056, 0.7818], ["Nb", 0.5749, 0.7424, 0.6667], ["O", 0.9183, 0.5079, 0.7091], ["O", 0.5072, 0.2234, 0.8706], ["N", 0.7094, 0.7215, 0.2743], ["O", 0.9688, 0.8189, 0.1818], ["O", 0.3801, 0.4012, 0.7819], ["Nb", 0.4583, 0.3769, 0.2201], ["O", 0.6849, 0.728, 0.5307], ["O", 0.9331, 0.3937, 0.5169], ["O", 0.298, 0.9676, 0.7286], ["Nb", 0.8882, 0.915, 0.2919], ["Nb", 0.31, 0.9037, 0.88], ["N", 0.3884, 0.7184, 0.2708], ["O", 0.2311, 0.772, 0.803], ["O", 0.5616, 0.5745, 0.6371], ["O", 0.2429, 0.1993, 0.1145], ["O", 0.7088, 0.0647, 0.5351], ["Nb", 0.216, 0.4545, 0.1104], ["N", 0.0922, 0.3926, 0.2146], ["Nb", 0.4015, 0.8627, 0.349], ["Nb", 0.3195, 0.6161, 0.3677], ["O", 0.0452, 0.7836, 0.9694], ["Nb", 0.8982, 0.7955, 0.0323], ["N", 0.3017, 0.461, 0.2766], ["Nb", 0.4234, 0.2385, 0.475], ["O", 0.4874, 0.3358, 0.6063], ["O", 0.4941, 0.1181, 0.6733], ["O", 0.6011, 0.0937, 0.0639], ["Nb", 0.0659, 0.7317, 0.4636], ["O", 0.0748, 0.5804, 0.8709], ["O", 0.9515, 0.0481, 0.2898], ["Sr", 0.3986, 0.0532, 0.1198], ["O", 0.2645, 0.8106, 0.0099], ["O", 0.2847, 0.2331, 0.3816], ["O", 0.1235, 0.4077, 0.7083], ["N", 0.1866, 0.6013, 0.0796], ["O", 0.2571, 0.0317, 0.9597], ["O", 0.3355, 0.7601, 0.4719], ["N", 0.3795, 0.4227, 0.0653], ["Nb", 0.6393, 0.0708, 0.6842], ["O", 0.3152, 0.2158, 0.6063], ["O", 0.4059, 0.5472, 0.4876], ["Nb", 0.2969, 0.8735, 0.5995], ["O", 0.4587, 0.8989, 0.9078], ["O", 0.5432, 0.8743, 0.438], ["N", 0.4929, 0.3657, 0.3928], ["Sr", 0.3072, 0.5817, 0.6767], ["O", 0.5944, 0.4323, 0.1917], ["O", 0.7975, 0.8543, 0.9198], ["Sr", 0.1468, 0.053, 0.3895], ["O", 0.8106, 0.1014, 0.9395]]}, "structure_after_r2scan": {"lattice_angstrom": [[11.55, 0.467, 0.124], [0.467, 11.461, -0.151], [0.124, -0.151, 12.227]], "sites_fractional": [["Nb", 0.434, 0.4228, 0.9145], ["N", 0.1499, 0.3844, 0.9555], ["Nb", 0.1981, 0.6829, 0.9469], ["Sr", 0.6992, 0.5356, 0.0525], ["Nb", 0.0148, 0.5172, 0.5987], ["O", 0.9394, 0.6227, 0.4813], ["O", 0.7241, 0.9519, 0.3382], ["Nb", 0.1854, 0.2031, 0.9677], ["Sr", 0.6898, 0.1349, 0.2385], ["O", 0.6465, 0.0036, 0.8383], ["Nb", 0.9503, 0.3393, 0.26], ["O", 0.7074, 0.2953, 0.9995], ["N", 0.9053, 0.3709, 0.8756], ["O", 0.5036, 0.2345, 0.1869], ["O", 0.2467, 0.2046, 0.8146], ["O", 0.0353, 0.1648, 0.9872], ["O", 0.1425, 0.4445, 0.4744], ["Nb", 0.6403, 0.1609, 0.9319], ["N", 0.1466, 0.6818, 0.3732], ["N", 0.6476, 0.7135, 0.8077], ["O", 0.0441, 0.8994, 0.3782], ["Nb", 0.5331, 0.4464, 0.5162], ["O", 0.8091, 0.2578, 0.3471], ["Nb", 0.3541, 0.2348, 0.7052], ["Nb", 0.7813, 0.6232, 0.4057], ["O", 0.8644, 0.8299, 0.4512], ["Sr", 0.1722, 0.8109, 0.194], ["O", 0.4222, 0.7684, 0.6696], ["O", 0.6765, 0.2009, 0.7638], ["O", 0.8722, 0.4714, 0.3348], ["O", 0.882, 0.2965, 0.1296], ["N", 0.6289, 0.7676, 0.0538], ["O", 0.8797, 0.6312, 0.0393], ["O", 0.3422, 0.9856, 0.5028], ["Nb", 0.8785, 0.2495, 0.9735], ["N", 0.6262, 0.8916, 0.646], ["O", 0.5222, 0.1115, 0.4028], ["Nb", 0.1839, 0.3706, 0.3454], ["Nb", 0.6489, 0.8382, 0.9107], ["O", 0.3238, 0.569, 0.895], ["O", 0.6805, 0.3309, 0.5684], ["O", 0.5741, 0.4792, 0.8998], ["Nb", 0.0443, 0.4533, 0.8442], ["Nb", 0.6548, 0.8258, 0.1957], ["O", 0.1053, 0.6519, 0.6013], ["Nb", 0.6957, 0.8892, 0.4943], ["O", 0.1417, 0.872, 0.5682], ["N", 0.6764, 0.5037, 0.4384], ["Nb", 0.7867, 0.3649, 0.4619], ["O", 0.7895, 0.9003, 0.1473], ["O", 0.2877, 0.9596, 0.2894], ["O", 0.051, 0.255, 0.3558], ["O", 0.5124, 0.9148, 0.234], ["Sr", 0.7263, 0.4222, 0.7502], ["Nb", 0.5867, 0.7271, 0.6671], ["O", 0.9168, 0.5402, 0.7166], ["O", 0.4904, 0.2507, 0.9096], ["N", 0.7243, 0.7002, 0.284], ["O", 0.9664, 0.7926, 0.1999], ["O", 0.3714, 0.3889, 0.7657], ["Nb", 0.4664, 0.3896, 0.2131], ["O", 0.7039, 0.7103, 0.5348], ["O", 0.9164, 0.3911, 0.5446], ["O", 0.2906, 0.9721, 0.7371], ["Nb", 0.8921, 0.9132, 0.2974], ["Nb", 0.3167, 0.9017, 0.8821], ["N", 0.383, 0.7183, 0.2776], ["O", 0.2383, 0.7725, 0.8136], ["O", 0.565, 0.5555, 0.6422], ["O", 0.2471, 0.2334, 0.1], ["O", 0.7231, 0.0493, 0.552], ["Nb", 0.2115, 0.4497, 0.0996], ["N", 0.0862, 0.4113, 0.2128], ["Nb", 0.4047, 0.8645, 0.3565], ["Nb", 0.3084, 0.6234, 0.3747], ["O", 0.0559, 0.799, 0.9965], ["Nb", 0.906, 0.7815, 0.046], ["N", 0.3028, 0.466, 0.2817], ["Nb", 0.4227, 0.2265, 0.4495], ["O", 0.4655, 0.315, 0.5862], ["O", 0.4753, 0.1107, 0.6837], ["O", 0.6054, 0.0673, 0.0447], ["Nb", 0.0482, 0.7593, 0.4759], ["O", 0.0726, 0.6081, 0.8697], ["O", 0.9214, 0.0552, 0.2584], ["Sr", 0.3991, 0.0687, 0.133], ["O", 0.2796, 0.8121, 0.012], ["O", 0.2864, 0.2279, 0.3557], ["O", 0.1195, 0.4269, 0.7044], ["N", 0.1892, 0.6083, 0.0896], ["O", 0.2688, 0.0419, 0.9654], ["O", 0.3342, 0.7665, 0.4759], ["N", 0.3848, 0.4252, 0.0676], ["Nb", 0.6356, 0.0646, 0.6873], ["O", 0.281, 0.2151, 0.5757], ["O", 0.3903, 0.5454, 0.4987], ["Nb", 0.2989, 0.8829, 0.6043], ["O", 0.4718, 0.8872, 0.8987], ["O", 0.5517, 0.8577, 0.4367], ["N", 0.4917, 0.3578, 0.3844], ["Sr", 0.2997, 0.5858, 0.691], ["O", 0.5937, 0.4655, 0.1995], ["O", 0.8106, 0.8484, 0.931], ["Sr", 0.1489, 0.0708, 0.423], ["O", 0.8183, 0.1181, 0.9186]]}, "run_times": ["r²SCAN and HSE06 on the channel's crystal in our DFT code (4 atoms): 11 s on 16 vCPUs (Intel Xeon).", "melt, quench and vibrations of the glass with PET-MAD, 6 runs (105 atoms): 2,121 to 2,283 s each on 4 vCPUs (AMD EPYC).", "r²SCAN relaxation of the glass in our DFT code, 6 runs (105 atoms): 254 to 890 s each on 16 vCPUs (AMD EPYC).", "levels of the glass in our DFT code, once with HSE06 and twice with dielectric-dependent PBE0, 6 runs (105 atoms): 265 to 1,353 s each on 16 vCPUs (AMD EPYC, Intel Xeon).", "melt and quench of the insulator on the channel with PET-MAD, 10 runs (281 atoms): 829 to 3,522 s each on 16 vCPUs (AMD EPYC, Intel Xeon).", "r²SCAN relaxation of the stack in our DFT code, 10 runs (371 atoms): 486 to 1,485 s each on 16 vCPUs (AMD EPYC, Intel Xeon)."]}